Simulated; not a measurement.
{"formula": "Ba5Nd8Mn4O21", "space_group": "I4/m", "property": "band gap and magnetic moments under pressure", "method": {"name": "r²SCAN+U (U = 1.7 eV on Mn), from cells of slightly less and more volume with the shape and atoms relaxed, at 0 K", "program": "our DFT code", "known_error": "In our tests of r²SCAN on nine mostly stiff crystals without moments, the gap's dE/d ln V was on average 1.0 eV from the measured one and its dE/dP 7 meV per GPa, though a soft crystal's error per GPa can be many times that, and those tests say nothing of a magnet's slopes; none of those tests used our PAW files with 4f in the core."}, "notes": ["With 4f held in the core, the band edges are those of the other electrons, and the real crystal may have a 4f level between them.", "The remaining notes are on the crystal's structure and ground state.", "Nd is calculated as trivalent, with its 4f electrons held in the core, so their moment and levels are left out. Its PAW file is pslibrary's, regenerated with an added f projector that was set by agreement with VASP.", "In our tests on oxides of divalent Mn or Ni, the gap in r²SCAN with a U was mostly too narrow, by up to 1.8 eV.", "r²SCAN+U can choose the wrong magnetic order, or give one to a crystal that really has none."], "caution": "The crystal's structure or ground state is in some doubt; see the notes after the results.", "structure": {"cell": {"a": 14.272, "c": 5.908}, "sites": [["Ba", "2a", 0, 0, 0], ["Ba", "8h", 0.1357, 0.469, 0], ["Nd", "8h", 0.1681, 0.7531, 0], ["Nd", "8h", 0.3562, 0.5887, 0], ["Mn", "8h", 0.0405, 0.253, 0], ["O", "2b", 0, 0, 0.5], ["O", "8h", 0.0316, 0.6229, 0], ["O", "16i", 0.0458, 0.8207, 0.2469], ["O", "16i", 0.1469, 0.2608, 0.2448]], "relaxed_in": "r²SCAN+U (U = 1.7 eV on Mn)", "starting_structure": "a measured one from the Crystallography Open Database"}, "values": {"gap_slope_with_pressure_meV_per_GPa": -34.9, "gap_slope_with_log_volume_eV": 4.0, "least_direct_gap_slope_with_log_volume_eV": 4.01, "log_moment_slope_with_log_volume": 0.05, "hydrostatic_bulk_modulus_GPa": 114}, "ground_state": {"method": "r²SCAN+U", "program": "our DFT code", "energy_above_hull_meV_per_atom": 0, "band_gap_eV": 2.17, "magnetic_order_without_4f_moments": "antiferromagnetic"}, "notes_on_the_results": {"notes": ["With 2% less and more volume (steps of 0.02 in ln V), and the shape and atoms relaxed, in the same magnetic order, the pressure changes by +2.39 and −2.19 GPa, which is a bulk modulus of 114 GPa. Each 1% of volume changes a by 0.37% and c by 0.27%.", "The r²SCAN+U gap changes by −81 meV when squeezed and by +79 meV when stretched, so dE/d ln V is 4.00 eV and dE/dP is −34.9 meV per GPa.", "The gap stays direct, so the least direct gap has nearly the same slope.", "The integral of the spin density's size, which is 0.52 μB per atom, changes by −0.11% when squeezed and by +0.10% when stretched, so d ln m/d ln V is 0.05.", "The remaining notes are on the crystal's structure and ground state.", "The lowest calculated mixture of competing phases rests on the fitted energy of Mn, with which that metal's compounds are usually off by 0.1 eV for each of its atoms, and seldom by over 0.3. Alloys and other metal-rich compounds of Mn are left out in r²SCAN+U, and one of them might lower the mixture."]}, "run_times": {"this_property": ["Our DFT code, r²SCAN+U relaxation in a fixed cell, 9 runs (76 atoms, 36 k-points, spin-polarised): from 2.9 min (2 steps) to 7.0 min (5 steps) on 16 vCPUs (AMD EPYC), summing to 52 min.", "Our DFT code, r²SCAN+U single point with band energies, 3 runs (76 atoms, 36 k-points, bands at 43 k-points, spin-polarised): 3.0 to 4.0 min each on 16 vCPUs (AMD EPYC), summing to 11 min.", "Together these used 17 vCPU-hours."]}}